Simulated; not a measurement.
{"material": "amorphous Si₉₃Al₇ oxynitride with 37% N", "family": "silicate glasses and oxynitrides", "design": {"base": "Si", "second": "Al", "second_percent": 7, "third": null, "third_percent": 0, "fourth": null, "fourth_percent": 0, "nitrogen": 37}, "nominal_atomic_percent": {"Al": 2.63, "N": 23.08, "O": 39.3, "Si": 34.99}, "method": "One cell of this glass, which learned potentials quenched from the melt and DFT then relaxed. One cell's values scatter about the glass's. Springs kept the hot anions from pairing. So fast a quench leaves more disorder than a real glass has, and the composition may really crystallise or unmix. VASP then calculated the cells in r²SCAN+rVV10 at one k-point, without spin. A cell counts as relaxed if no force is over 0.15 eV/Å. A learned potential proposes how the ions follow a strain or a field, and directions in which it slides are pinned. That can leave one cell's modulus a fifth too high. The moduli are Voigt's averages, an upper bound. Neighbours are counted within 1.32 times the cation's usual distance to its three nearest anions, and their means are over the cations. The mean bond length averages each kind of bond's median. The formation energy is from the elements' crystals and molecules, whose runs had their own cutoff and k-meshes, with no correction. The electrons' responses are plain r²SCAN's. The spectrum is of independent electrons on a finer mesh, with the empty bands raised by HSE06's shift. Tauc's line is fitted where α is 30,000 to 200,000 per cm, and no gap is given where it ends well below the cells' lowest transitions. The index is at 633 nm, from ε∞ in a finite field, with that spectrum's dispersion.", "check_against_measurements": {"summary": "Against measurements on dense films and bulk glasses of oxides and oxynitrides, this method's mean error, and its root-mean-square error in a change, were: density 1% low and 5% (45 cases); Young's modulus 18% low and 21% (29 cases); index 1% high and 3% (34 cases); dielectric constant κ 3% low and 37% (76 cases); Tauc gap 13% low and 23% (31 cases, and 1 with no value). Over amorphous materials of all sorts, they were 1% high and 2% for 50 bond lengths, and 1% high and 13% for 53 coordination numbers. No formation energy or thermal conductivity was compared.", "properties": {"density": {"bar": "met", "least_change_taken_as_resolved": "12%"}, "Young's modulus": {"bar": "missed, with an error in a change of 21% (23% among films), against a bar of 11% and 64% for predicting no change", "least_change_taken_as_resolved": "26%"}, "refractive index": {"bar": "missed, with an error in a change of 4.1% among films, against a bar of 3.5% and 19% for predicting no change", "least_change_taken_as_resolved": "7%"}, "dielectric constant κ": {"bar": "missed, with an error in a change of 37% (45% among films), against a bar of 15% and 90% for predicting no change", "least_change_taken_as_resolved": "57%"}, "Tauc gap": {"bar": "missed, with an error in a change of 23%, against a bar of 9% and 39% for predicting no change", "least_change_taken_as_resolved": "26%"}, "mean bond length": {"bar": "missed, with an error in a change of 2.7% among films, against a bar of 2% and 22% for predicting no change", "least_change_taken_as_resolved": "4%"}, "mean coordination number": {"bar": "missed, with an error in a change of 13% (15% among films), against a bar of 10% and 69% for predicting no change", "least_change_taken_as_resolved": "17%"}}}, "atoms_in_the_cell": {"Al": 3, "N": 23, "O": 40, "Si": 35}, "density_g_per_cm3": 2.482, "youngs_modulus_gpa": 112.804, "mean_coordination": 3.947, "mean_bond_length_angstrom": 1.686, "formation_energy_ev_per_atom": -2.164, "static_dielectric_constant": 5.042, "refractive_index": 1.656, "tauc_gap_ev": 5.091, "bulk_modulus_gpa": 59.661, "shear_modulus_gpa": 47.602, "electronic_dielectric_constant": 2.692, "hse06_gap_between_levels_at_gamma_ev": 3.828, "failures": [], "structure_from_the_learned_potential": {"cubic_cell_side_angstrom": 11.093, "positions_angstrom": {"Al": [[5.238, 10.473, 9.662], [5.392, 3.448, 2.807], [4.961, 9.397, 4.226]], "N": [[6.451, 2.91, 1.275], [0.552, 4.74, 2.663], [10.333, 8.347, 7.92], [9.522, 6.572, 2.95], [9.697, 2.129, 10.431], [6.996, 0.944, 5.675], [8.855, 1.761, 4.401], [2.265, 4.423, 4.973], [7.441, 5.853, 1.304], [0.048, 2.157, 2.24], [3.259, 5.662, 7.626], [7.88, 8.617, 7.692], [5.889, 10.491, 7.838], [3.485, 7.202, 9.872], [0.216, 0.038, 0.458], [6.153, 8.726, 5.5], [4.996, 7.827, 7.811], [2.218, 0.427, 2.74], [0.838, 6.332, 9.198], [9.512, 10.212, 5.716], [10.651, 0.128, 3.401], [8.865, 6.767, 9.763], [2.518, 2.771, 1.156]], "O": [[7.149, 0.158, 1.295], [1.247, 10.409, 5.226], [10.912, 0.04, 9.129], [9.128, 4.014, 1.957], [10.028, 4.483, 9.12], [4.543, 0.917, 1.146], [5.598, 2.261, 7.519], [4.797, 5.081, 2.783], [2.548, 6.438, 3.017], [2.555, 1.548, 5.277], [7.522, 3.627, 6.262], [7.702, 8.495, 1.893], [1.445, 1.985, 9.796], [7.773, 2.996, 8.652], [0.484, 6.347, 4.769], [5.535, 9.783, 2.686], [9.292, 7.504, 5.535], [0.724, 8.799, 10.083], [5.435, 6.02, 5.856], [7.977, 4.383, 10.636], [6.631, 3.34, 3.974], [2.844, 4.406, 9.908], [0.693, 3.96, 0.158], [6.113, 6.517, 10.24], [4.489, 7.205, 1.257], [3.778, 10.419, 4.833], [10.379, 5.9, 0.489], [4.127, 2.352, 3.235], [7.891, 10.346, 3.634], [3.634, 9.96, 9.13], [1.753, 3.311, 7.072], [2.102, 8.286, 7.824], [7.087, 6.681, 3.855], [0.149, 2.582, 4.924], [5.955, 0.881, 10.209], [5.861, 4.893, 8.041], [9.266, 9.397, 10.228], [5.531, 8.992, 10.612], [10.948, 8.659, 3.895], [4.639, 7.542, 3.869]], "Si": [[4.125, 6.493, 2.645], [6.672, 3.535, 7.632], [1.507, 5.507, 3.828], [10.414, 5.82, 9.949], [7.903, 6.988, 2.486], [7.596, 6.083, 10.695], [6.091, 1.275, 0.684], [0.73, 8.005, 8.654], [0.576, 0.498, 2.051], [2.536, 5.894, 9.31], [6.239, 8.921, 7.196], [0.978, 3.41, 1.684], [9.257, 8.734, 6.618], [2.454, 0.119, 4.463], [2.02, 3.218, 10.65], [8.956, 8.314, 9.032], [7.064, 9.979, 2.291], [2.451, 4.68, 6.613], [3.534, 8.456, 8.631], [10.16, 5.32, 1.991], [3.379, 1.561, 2.061], [10.877, 10.099, 4.612], [6.128, 0.805, 7.068], [4.962, 6.135, 7.411], [10.299, 7.246, 4.296], [7.484, 2.56, 5.028], [5.957, 7.173, 4.856], [11.07, 1.276, 10.205], [4.925, 7.514, 10.819], [1.621, 2.807, 5.466], [8.342, 0.148, 4.875], [8.997, 3.331, 9.65], [10.795, 10.029, 10.333], [10.391, 1.808, 3.729], [7.672, 4.081, 1.21]]}}, "structure_relaxed_by_dft": {"cubic_cell_side_angstrom": 11.067, "positions_angstrom": {"Al": [[5.215, 10.461, 9.635], [5.357, 3.443, 2.797], [4.959, 9.391, 4.229]], "N": [[6.427, 2.897, 1.276], [0.565, 4.738, 2.648], [10.309, 8.315, 7.903], [9.495, 6.557, 2.942], [9.659, 2.101, 10.435], [6.971, 0.953, 5.654], [8.807, 1.764, 4.352], [2.262, 4.418, 4.95], [7.422, 5.819, 1.295], [0.072, 2.15, 2.232], [3.291, 5.644, 7.623], [7.858, 8.607, 7.695], [5.856, 10.481, 7.813], [3.476, 7.191, 9.86], [0.225, 0.022, 0.462], [6.156, 8.716, 5.493], [4.99, 7.82, 7.803], [2.226, 0.401, 2.744], [0.848, 6.289, 9.162], [9.486, 10.203, 5.712], [10.638, 0.144, 3.413], [8.847, 6.718, 9.724], [2.518, 2.737, 1.146]], "O": [[7.147, 0.148, 1.264], [1.266, 10.351, 5.221], [10.88, 0.012, 9.11], [9.118, 3.99, 1.958], [10.001, 4.44, 9.078], [4.542, 0.888, 1.137], [5.563, 2.286, 7.468], [4.744, 5.065, 2.765], [2.526, 6.475, 3.034], [2.49, 1.563, 5.278], [7.521, 3.633, 6.24], [7.68, 8.466, 1.861], [1.43, 1.968, 9.766], [7.756, 2.95, 8.618], [0.457, 6.32, 4.776], [5.521, 9.763, 2.679], [9.242, 7.491, 5.529], [0.74, 8.745, 10.06], [5.434, 6.006, 5.845], [7.96, 4.348, 10.606], [6.6, 3.369, 3.96], [2.875, 4.377, 9.886], [0.714, 3.969, 0.14], [6.098, 6.51, 10.221], [4.483, 7.21, 1.269], [3.814, 10.456, 4.849], [10.347, 5.882, 0.481], [4.123, 2.319, 3.235], [7.878, 10.311, 3.612], [3.609, 9.946, 9.114], [1.697, 3.348, 7.066], [2.104, 8.244, 7.785], [7.06, 6.661, 3.834], [0.092, 2.629, 4.913], [5.934, 0.902, 10.163], [5.902, 4.91, 8.037], [9.257, 9.338, 10.235], [5.521, 8.992, 10.591], [10.908, 8.642, 3.894], [4.63, 7.542, 3.871]], "Si": [[4.103, 6.499, 2.651], [6.666, 3.534, 7.608], [1.497, 5.508, 3.823], [10.405, 5.772, 9.915], [7.878, 6.963, 2.469], [7.577, 6.054, 10.66], [6.084, 1.271, 0.671], [0.736, 7.962, 8.621], [0.588, 0.489, 2.055], [2.55, 5.867, 9.296], [6.224, 8.914, 7.189], [0.99, 3.407, 1.67], [9.224, 8.723, 6.614], [2.456, 0.127, 4.473], [2.032, 3.194, 10.615], [8.936, 8.277, 9.022], [7.048, 9.949, 2.267], [2.465, 4.685, 6.595], [3.524, 8.441, 8.609], [10.141, 5.31, 1.987], [3.378, 1.528, 2.055], [10.855, 10.081, 4.616], [6.074, 0.816, 7.032], [4.976, 6.135, 7.406], [10.257, 7.228, 4.296], [7.458, 2.571, 5.001], [5.953, 7.166, 4.851], [11.034, 1.258, 10.179], [4.91, 7.513, 10.803], [1.566, 2.831, 5.463], [8.317, 0.15, 4.851], [8.973, 3.293, 9.621], [10.785, 9.976, 10.323], [10.352, 1.824, 3.706], [7.659, 4.056, 1.213]]}}, "run_times": ["melt and quench on the learned potential PET-MAD-S 1.6 (with VASP's single points, to correct its pressure), 6 runs (96 to 101 atoms): 6,114 to 8,277 s each on 4 vCPUs (AMD EPYC).", "r²SCAN+rVV10 relaxation in VASP, 6 runs (96 to 101 atoms): 213 to 512 s each on 16 vCPUs (AMD EPYC).", "r²SCAN response to a field in VASP, 4 runs (101 atoms): 1,028 to 1,506 s each on 16 vCPUs (AMD EPYC).", "r²SCAN response to a field in VASP (again, by damped steps, as the Born charges had missed their sum rule), 2 runs (101 atoms): 1,107 to 2,225 s each on 16 vCPUs (AMD EPYC).", "r²SCAN+rVV10 force constants in VASP, 4 runs (101 atoms): 440 to 708 s each on 16 vCPUs (AMD EPYC).", "r²SCAN+rVV10 elastic constants in VASP, 6 runs (96 to 101 atoms): 576 to 1,299 s each on 16 vCPUs (AMD EPYC, Intel Xeon).", "HSE06 levels in VASP, 4 runs (101 atoms): 117 to 405 s each on 16 vCPUs (AMD EPYC).", "r²SCAN optical spectrum in VASP, 4 runs (101 atoms): 381 to 745 s each on 16 vCPUs (AMD EPYC)."]}